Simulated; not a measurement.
{"formula": "Ba2In", "space_group": "Pnma", "property": "dilute substitutional solute", "of": {"solute": "Mn"}, "method": {"name": "r²SCAN supercell, relaxed in a fixed cell and corrected for its strain", "program": "dft", "known_error": "In pure non-magnetic metals, plain r²SCAN missed 22 measured heats of solution by 0.13 eV on average and up to 0.5, 32 changes of volume by 0.6 Å³ and up to 3.8, with transition metals' the worst, and 18 bindings with a vacancy by 0.07 eV and up to 0.2, and all three heats at saturation were 0.3 to 0.7 eV too high; no compound was checked; no magnet was checked in this functional."}, "notes": ["One atom of Mn took the place of one of In or Ba in a ferromagnetic supercell of 48 atoms that repeats every 13.7 Å, and the atoms were relaxed in the fixed cell. Each of three unlike sites was calculated.", "An element's sites are numbered in the order in which the structure lists them."], "caution": "The crystal's structure or ground state is in some doubt; see the notes after the results.", "structure": {"cell": {"a": 8.243, "b": 5.926, "c": 10.975}, "sites": [["Ba", "4c", 0.0198, 0.25, 0.1899], ["Ba", "4c", 0.1729, 0.25, 0.5752], ["In", "4c", 0.2361, 0.25, 0.8955]], "relaxed_in": "r²SCAN", "starting_structure": "a calculated one from the Materials Project"}, "values": {"heat_of_solution_from_its_element_eV": null, "heat_of_solution_at_saturation_eV": null, "change_of_volume_Å3_per_solute_atom": null}, "ground_state": {"method": "r²SCAN", "program": "dft", "energy_above_hull_meV_per_atom": 10, "magnetic_order": "ferromagnetic", "kind_of_order_is_decided_in_this_method": false}, "notes_on_the_results": {"notes": ["With the Mn on Ba2, a check fails. One In lies 8.3 Å away, about as far as the supercell reaches, yet its bond to one Ba, which is 6.9 Å from the defect, goes from 4.24 to 4.60 Å. So the distortion may be that of the defect and its copies together, and a lone one's may differ. So the numbers below are only as calculated, and none counts as a value.", "Its heat of solution on In is 0.95 eV, counted from antiferromagnetic δ-Mn (space group Im-3m, lower in r²SCAN than its usual form). That is for the growth of the host that favours the solute most, with a chemical potential, counted from the element at 0 K, of −1.00 eV for In, in equilibrium with solid BaIn from the Materials Project and solid Ba₂₈In₁₁ (structure by analogy). The heat would be 1.15 eV on Ba2 and 1.28 eV on Ba1, in the growth that favours each. None of the compounds of Mn that were calculated would form first in that growth, so the heat at saturation is the same. The higher the heat at saturation, the less dissolves.", "With the Mn on In, relaxing moves the nearest atoms: 9 Ba by between 0.48 Å inwards and 0.26 Å outwards. The Mn ends 0.61 Å off the site, and as nearest neighbours has 8 Ba at 3.59 to 3.90 Å. By the cell's stress and the host's bulk modulus, each atom of Mn would swell the crystal by 3.3 Å³, or 7% of a mean atom's volume. One Ba lies 8.3 Å away, about as far as the supercell reaches, yet its bond to one Ba, which is 7.2 Å from the defect, goes from 4.10 to 4.24 Å. So the distortion may be that of the defect and its copies together, and a lone one's may differ. The Mn has a moment of 4.54 μB, along the host's. It changes the crystal's net moment by +3.48 μB.", "On Ba1 the Mn would change the volume by −20.7 Å³, ends 0.95 Å off the site, has a moment of 4.55 μB against the host's, and has 3 In at 2.91 to 3.12 Å and 1 Ba at 3.41 Å.", "No site between the atoms was calculated. Each cell was relaxed again after the Mn had been pushed 0.3 Å off its place, so that no symmetry could hold it. That gained no more than 0.02 eV. A lower form may still have been missed. Zero-point motion and the entropy of vibrations are left out.", "The remaining notes are on the crystal's structure and ground state.", "Learned potentials relaxed some other structures of this formula and put them higher, and DFT didn't calculate them, so one may still be lower.", "The magnetic order is undecided, since the lowest states are too close to rank with confidence. DFT often gives a metal weak moments that the real one lacks, so this one's may not be real."]}, "run_times": {"this_property": ["Choice of a supercell: 2 s on 16 vCPUs (Intel Xeon).", "r²SCAN single point, 18 runs: from 66 s (12 atoms, 288 k-points, spin-polarised) to 45 min (48 atoms, 72 k-points, spin-polarised) on 16 vCPUs, summing to 3.0 h.", "r²SCAN relaxation in a fixed cell, 12 runs (48 atoms, 2×2×2 k-mesh, spin-polarised): from 2.9 min (7 steps) to 14 min (8 steps) on 16 vCPUs, summing to 68 min.", "Together these used 67 vCPU-hours.", "Its runs, timed or not, include those on the perfect crystal, but not any shared ones behind its elements' energies and its competing phases."]}}